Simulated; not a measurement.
{"formula": "SrNi5As3", "space_group": "Cmcm", "property": "vacancy", "of": {"defect": "Sr vacancy", "charge": 0}, "method": {"name": "r²SCAN supercell, relaxed in a fixed cell", "program": "dft", "known_error": "In 25 pure metals the vacancy's energy was 0.3 eV from the measured one on average and up to 1.1 eV off; no alloy or metallic compound was checked, and of magnetic compounds only two oxides, whose O vacancies were 0.3 and 0.9 eV too high."}, "notes": ["It is in a supercell of 90 atoms that repeats every 11.1 Å.", "In the compound the chemical potential of Sr is at most its element's, and wherever it is lower, the vacancy costs less by as much."], "values": {"formation_energy_with_its_atom_put_in_its_element_eV": 3.17, "the_same_with_no_atom_moved_eV": 3.33, "element_as": "fcc Sr (space group Fm-3m, ferromagnetic in r²SCAN, unlike the real metal; the moments lower that metal by about 8 meV per Sr atom)", "change_of_net_moment_muB": 0.0}, "structure": {"cell": {"a": 3.731, "b": 12.141, "c": 11.845}, "sites": [["Sr", "4c", 0, 0.1649, 0.25], ["Ni", "4a", 0, 0, 0], ["Ni", "8f", 0, 0.1927, 0.5669], ["Ni", "8f", 0, 0.4526, 0.1445], ["As", "4c", 0, 0.8874, 0.25], ["As", "8f", 0, 0.3786, 0.5401]], "relaxed_in": "r²SCAN", "starting_structure": "a calculated one from the Materials Project"}, "ground_state": {"method": "r²SCAN", "program": "dft", "energy_above_hull_meV_per_atom": 0, "magnetic_order": "none"}, "notes_on_the_results": {"notes": ["Relaxing moves the nearest atoms: 7 As by 0.06 Å inwards on average; 14 Ni by 0.02 Å outwards on average; 2 Sr by 0.11 Å inwards.", "A learned potential (PET-OMat) gave DFT its first guess, and found no other low minimum by pushing the atoms around this vacancy."]}, "run_times": {"this_property": ["The learned potential PET-OMat, relaxations of a supercell with a vacancy (89 atoms, 1 defect position): 38 s on 16 vCPUs (AMD EPYC).", "r²SCAN relaxation in a fixed cell, 2 runs (16 k-points, 4 steps): 65 s (90 atoms) and 2.3 min (89 atoms) on 16 vCPUs (Intel Xeon).", "r²SCAN single point, 5 runs: from 18 s (18 atoms, 640 k-points) to 8.3 min (89 atoms, 128 k-points) on 16 vCPUs, summing to 16 min.", "r²SCAN single point (18 atoms, 80 k-points): 17 s on 4 vCPUs (AMD EPYC 9R45).", "Together these used 5.3 vCPU-hours.", "Its runs, timed or not, include those on the perfect crystal, but not any shared ones behind its element's energy."]}}